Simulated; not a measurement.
{"formula": "Hf4PtGa", "space_group": "P4/mcc", "property": "electric field gradients and quadrupole couplings", "method": {"name": "r²SCAN", "program": "dft", "known_error": "These runs use the DFT code's usual PAW data, as the ground state did."}, "notes": ["The gradients are for atoms at rest. Vzz is the tensor's principal value of largest size. A coupling is the size of eQVzz/h, for the isotope's tabulated quadrupole moment Q (Stone, IAEA, INDC(NDS)-0833, 2021).", "Spin–orbit coupling is left out, which can move the gradients at and beside Hf and Pt. In our tests it moved some heavy elements' by next to nothing, and Bi's in Bi₂Se₃ by over half.", "We haven't compared a gradient at Pt with measurement, so the known error doesn't cover it.", "The gradients are those of the magnetic state, whose order, uneven filling of the orbitals or slight distortion can give a site a gradient or an asymmetry that the structure's symmetry forbids. Where it makes a site's atoms differ, the largest is given. An NQR line leaves out the hyperfine field of that order, which would split it."], "caution": "Some of these results are doubtful; see the notes after them.", "structure": {"cell": {"a": 6.632, "c": 5.377}, "sites": [["Hf", "8m", 0.1564, 0.3405, 0], ["Pt", "2a", 0, 0, 0.25], ["Ga", "2c", 0.5, 0.5, 0.25]], "relaxed_in": "r²SCAN", "starting_structure": "a calculated one from the Alexandria database"}, "values": {"sites": {"Hf": {"Vzz_1e21_V_per_m2": 12.8, "asymmetry": 0.15, "isotope": "177Hf", "quadrupole_coupling_size_MHz": 1047, "highest_NQR_line_MHz": 224}, "Pt": {"Vzz_1e21_V_per_m2": -14.1, "asymmetry": 0.0, "Vzz_axis": "along c (towards a neighbouring Pt)"}, "Ga": {"Vzz_1e21_V_per_m2": 7.3, "asymmetry": 0.0, "isotope": "69Ga", "quadrupole_coupling_size_MHz": 30.2, "highest_NQR_line_MHz": 15.1}}}, "ground_state": {"method": "r²SCAN", "program": "dft", "energy_above_hull_meV_per_atom": 33, "magnetic_order": "ferromagnetic", "kind_of_order_is_decided_in_this_method": false}, "notes_on_the_results": {"notes": ["At Pt, a coarser mesh of k-points changes the gradient by 6%.", "By Löwdin's projections in the DFT code, Pt's d orbitals hold 8.83 electrons, and dxy + dx²−y² − (dxz + dyz)/2 − dz² is +0.07, with z along the axis of Vzz. These counts move charge from anions to cations, so they compare only between sites with like neighbours, and to about 0.03 electron. A positive imbalance makes Vzz more positive, but uneven p orbitals, which aren't counted, often outweigh it.", "The gradient at Pt is what is left of large parts that cancel.", "At Hf and Ga, a coarser mesh of k-points may change the gradient by up to a quarter, or by 0.04 × 10²¹ V/m² where it is small.", "The remaining notes are on the crystal's structure and ground state.", "DFT often gives a metal weak moments that the real one lacks, so this one's may not be real.", "We don't give the band gap with spin–orbit coupling, which is in doubt."]}, "run_times": {"this_property": ["r²SCAN single point with electric field gradients (12 atoms, 768 k-points, spin-polarised): 10 min on 4 vCPUs (Intel Xeon).", "r²SCAN single point with electric field gradients on a coarser k-mesh as a check (12 atoms, 360 k-points, spin-polarised): 4.5 min on 4 vCPUs (Intel Xeon).", "r²SCAN single point (12 atoms, 360 k-points, spin-polarised): 79 s on 16 vCPUs (Intel Xeon).", "Together these used 80 vCPU-minutes."]}}